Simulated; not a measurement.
{"formula": "C8H18Cd2Cl4N2O6", "space_group": "P2_1/c", "property": "effective masses", "method": {"name": "r²SCAN+rVV10 without spin–orbit coupling or phonons, as the bare bands' conductivity masses, averaged over each edge's carriers at 300 K", "program": "The DFT code and BoltzTraP2 26.3.1", "known_error": "In our tests against HSE06 with spin–orbit coupling, r²SCAN's mean masses were 8% off for the electrons of 12 semiconductors and 13% off for the holes of nine, which were mostly too light."}, "notes": ["The layers lie in the bc plane.", "A carrier's mass is the harmonic mean over directions.", "The distance to the next band is the least at one k-point, among the states within 0.1 eV of the edge.", "Values are capped at 50 mₑ. A heavier mass is only rough, and the interpolation's noise can make it far too light.", "The remaining notes are on the crystal's structure and ground state.", "The gap in r²SCAN+rVV10 is typically 20 to 30% too narrow, by our tests."], "values": {"electron_mass_mₑ": 1.1, "electron_masses_by_direction_mₑ": {"at 12° from c": 0.71, "at 12° from the normal to the bc plane": 1.1, "along b": 2.5}, "electron_mass_within_layers_mₑ": 1.1, "electron_density_of_states_mass_mₑ": 1.2, "effective_density_of_conduction_states_at_300_K_per_cm3": 3.2e+19, "conduction_bottom_at": "Γ", "distance_to_the_next_conduction_band_eV": 0.0, "hole_mass_mₑ": 1.8, "hole_masses_by_direction_mₑ": {"along c": 0.6, "normal to the bc plane": "over 50", "along b": "over 50"}, "hole_mass_within_layers_mₑ": 1.2, "hole_density_of_states_mass_mₑ": 7.2, "effective_density_of_valence_states_at_300_K_per_cm3": 4.8e+20, "valence_top_at": "Γ", "distance_to_the_next_valence_band_eV": 0.0}, "structure": {"cell": {"a": 8.583, "b": 14.295, "c": 7.196, "beta": 109.87}, "sites": [["N", "4e", 0.1433, 0.0136, 0.179], ["H", "4e", 0.0138, 0.1359, 0.0557], ["H", "4e", 0.0345, 0.5946, 0.7923], ["H", "4e", 0.0862, 0.5093, 0.279], ["H", "4e", 0.141, 0.099, 0.4182], ["H", "4e", 0.2037, 0.1208, 0.0142], ["H", "4e", 0.2271, 0.5323, 0.65], ["H", "4e", 0.3241, 0.1055, 0.3584], ["H", "4e", 0.3704, 0.5631, 0.4172], ["H", "4e", 0.4769, 0.5682, 0.6445], ["Cd", "4e", 0.3592, 0.7464, 0.0287], ["C", "4e", 0.0058, 0.0399, 0.8194], ["C", "4e", 0.0926, 0.0849, 0.0174], ["C", "4e", 0.2302, 0.0579, 0.3752], ["C", "4e", 0.3163, 0.5167, 0.0275], ["O", "4e", 0.3464, 0.003, 0.706], ["O", "4e", 0.3519, 0.5905, 0.9564], ["O", "4e", 0.3701, 0.5864, 0.5465], ["Cl", "4e", 0.1311, 0.7188, 0.1873], ["Cl", "4e", 0.4133, 0.2445, 0.1342]], "relaxed_in": "r²SCAN+rVV10", "starting_structure": "a measured one from the Crystallography Open Database"}, "ground_state": {"method": "r²SCAN+rVV10", "program": "dft", "energy_above_hull_meV_per_atom": 119, "magnetic_order": "none"}, "notes_on_the_results": {"notes": ["Holes, whose edge lies at Γ: 0.60 mₑ along c, 240 normal to the bc plane and 2300 along b, with a harmonic mean of 1.80. Within the layers the mass runs from 0.60 mₑ along c to 2300 along b, with a harmonic mean of 1.21, or 1.19 with the heavier counted as 50. Their density-of-states mass, with all bands and valleys, is 7.16 mₑ. Two bands meet at the edge, to within 5 meV."]}, "run_times": {"this_property": ["r²SCAN+rVV10 single point with band energies, 5 runs (80 atoms, 12 k-points): from 28 s (bands at 32 k-points) to 2.0 min (bands at 320 k-points) on 16 vCPUs (AMD EPYC), summing to 6.5 min.", "BoltzTraP2, band interpolation and Boltzmann transport (80 atoms, 12 bands, 485 irreducible k-points): 4 s on 4 vCPUs (AMD EPYC).", "Together these used 1.7 vCPU-hours."]}}